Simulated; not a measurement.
{"subject": "Diffusion of S along the coincidence interface of Mo(110) with β-Si3N4(0001)", "series": ["Solutes and the host's own atoms diffusing along the coincidence interface of Mo(110) with β-Si3N4(0001), in which the moving element changes", "Diffusion of S along interfaces of Mo (bcc), in which the liner or cap changes"], "method": "Plane-wave PAW r²SCAN, at a cutoff of 510 eV, with no spin–orbit coupling, zero-point energy, tunnelling or entropy. The periodic cell has 202 sites and one defect, 7.7 Å from its images. Its size is fixed, as are the atoms at its second interface, 13.0 Å away through the Mo and 12.1 Å on the other side. The perfect crystal's cell has 128 sites, and meshes that are about as dense. A learned potential proposed the defect's forms and the hops between them, some of several atoms at once, from 4.5 Å into the Mo, where heights are negative, to 1.0 Å beyond the interface. The guest wasn't tried on the sites of the Si3N4 or inside that, where it may lie lower. An optimiser of ours then relaxed on r²SCAN's forces the forms that might be lowest, and the forms and saddles of the lowest routes, aiming at 0.03 eV/Å, on 3 k-points and with a Gaussian smearing of 0.25 eV. Those runs had no spin. It passed by those of the host's hops that the potential, corrected by the case's DFT results, put about 0.3 eV or more under their route's top. For some lesser hop it found only a path that stays under the route's top, and no saddle. Hops in which atoms pass from site to site in a ring round the cell were left out. Each relaxed hop was traced from end to end, in steps that move no atom by more than about 1 Å, so a short one may have no points but its ends and its top. No frequencies were calculated. Each energy is a single point on 24 k-points, with a search for lower electronic states, extrapolated from a smearing of 0.15 eV. There the program solves a few k-points and interpolates to the rest, and the search's trials take a coarser mesh. The other methods are such single points on r²SCAN's deciding structures, on 24 k-points, scaled to their own volume of Mo: PBEsol (480 eV, lengths × 0.9932) and RPBE (480 eV, lengths × 1.008). Lengths, charges and moments are r²SCAN's. A route is a chain of hops that carries S on without end, at least partly along the named direction, and its migration barrier is its highest point over that defect's lowest form. A guest and its vacancy or extra atom travel together, within about half the cell's width, so routes on which they part are left out. Each activation energy counts from the lowest state in its own cell, so where the interface binds the mover it can have a higher one than the crystal and still carry more. An activation energy adds the cost of forming that defect from the lowest state of S in the same cell, with the host's atoms taken from or given to the perfect crystal.", "known_errors": "In random cases without a gap, a second search, twice as hard and on another potential, changed the easiest direction's value by 0.03 eV on average (2% of the mean value), and by over 0.1 eV in 4 of 32, and the other direction's by 0.02 eV on average (1% of the mean value), and by over 0.1 eV in 3 of 32. In tests, mostly of metals' grain boundaries, a new search in a cell of about twice the area changed the easiest direction's value by 0.15 eV on average (8% of the mean value), and by over 0.1 eV in 7 of 12, and the other direction's by 0.13 eV on average (6% of the mean value), and by over 0.1 eV in 3 of 11. One ordered boundary or interface at 0 K isn't a real one, which is more disordered and has many routes.", "lab_check": "This sort missed its lab check, of activation energies along wires' interfaces. Differences between liners or caps were off by 0.39 eV, or 128% of their measured size. Real liners and caps are often amorphous, and ours are crystals.", "clean_interface": {"method": "r²SCAN", "surface_cells_of_wire_and_partner": [15, 2], "angle_between_their_shortest_lattice_vectors_deg": 19.5, "wire_strain_percent": 0, "partner_principal_strains_percent": [3.6, 1.5], "wire_thickness_A": 13.0, "partner_thickness_A": 12.1, "wire_atoms_in_a_full_layer": 15, "wire_atoms_added_at_the_interface": 0, "wires_outer_layers": [{"atoms": 15, "spacing_from_the_partners_first_layer_A": 1.93}], "pairs_across_the_interface": {"Mo-N": {"shortest_A": 2.11, "within_2.7_A": {"pairs_per_nm2": 15.2, "mean_A": 2.3}}, "Mo-Si": {"shortest_A": 2.39, "within_3.18_A": {"pairs_per_nm2": 18.0, "mean_A": 2.68}}}, "work_of_parting_one_layer_within_the_wire_J_m2": 5.85, "found_by": "learned potentials' searches over translations and the number of the wire's atoms, with the lowest forms relaxed in r²SCAN. The orientation and termination were chosen, and the interface was kept sharp."}, "doubts": ["Some of these results are doubtful; see the notes after them."], "in_the_perfect_crystal": [{"defect": "S on a site", "searched": {"PET-MAD": {"starts": 5, "forms": 1}, "r²SCAN": {"forms": 1}}, "forms": [{"form": "A", "S": {"neighbours_A": {"Mo": [2.55, 2.57, 2.59, 2.61, 2.82, 2.85, 2.87, 2.9, 2.97, 3.16, 3.17]}, "next_atom_beyond_those_A": 3.2, "Voronoi_volume_A3": 15.5, "from_the_nearest_Mo_site_A": 0.23, "Bader_charge_e": -1.05}, "over_the_lowest_form_eV": {"r²SCAN": 0.0}}], "lowest_form_over_the_lowest_state_of_S_here_eV": {"r²SCAN": 0.0, "PBEsol": 0.0, "RPBE": 0.0}}, {"defect": "S in place of Mo, with one Mo vacancy", "not_calculated": "The learned potential put this defect's forms, and any routes that it found, over 1 eV above another's."}, {"defect": "S as an interstitial, or on a site beside an interstitial Mo atom", "searched": {"PET-MAD": {"starts": 35, "forms": 1, "paths": 18}, "r²SCAN": {"forms": 1, "paths": 1}}, "forms": [{"form": "A", "S": {"neighbours_A": {"Mo": [2.14, 2.14, 2.3, 2.3, 2.3, 2.3]}, "next_atom_beyond_those_A": 3.56, "Voronoi_volume_A3": 11.3, "from_the_nearest_Mo_site_A": 1.57, "Bader_charge_e": -1.26}, "over_the_lowest_form_eV": {"r²SCAN": 0.0}}], "lowest_form_over_the_lowest_state_of_S_here_eV": {"r²SCAN": 2.59, "PBEsol": 2.84, "RPBE": 2.49}, "main_hops": [{"hop": 1, "between_forms": ["A", "A"], "atoms_that_move_A": [["S", 1.58]], "S_at_the_top": {"neighbours_A": {"Mo": [2.15, 2.15, 2.18, 2.23]}, "next_atom_beyond_those_A": 2.58, "Voronoi_volume_A3": 12.0, "Bader_charge_e": -1.17}, "top_over_its_two_ends_eV": {"r²SCAN": [0.31, 0.31]}, "top_over_the_lowest_form_eV": {"r²SCAN": 0.31}}], "lowest_route_in_any_direction": {"hops_in_a_repeat": 2, "repeat_A": 3.15, "highest_hop": 1, "migration_barrier_eV": {"r²SCAN": 0.31, "PBEsol": 0.27, "RPBE": 0.25}}}], "at_the_interface": [{"defect": "S on a site", "searched": {"PET-MAD": {"starts": 46, "forms": 31}, "r²SCAN": {"forms": 1}}, "forms": [{"form": "A", "S": {"height_A": -1.19, "neighbours_A": {"Mo": [2.43, 2.47, 2.6, 2.68, 2.77, 2.83, 2.99, 3.04]}, "next_atom_beyond_those_A": 3.14, "Voronoi_volume_A3": 17.2, "from_the_nearest_Mo_site_A": 0.46, "Bader_charge_e": -0.99}, "over_the_lowest_form_eV": {"r²SCAN": 0.0}}], "lowest_form_over_the_lowest_state_of_S_here_eV": {"r²SCAN": 0.0, "PBEsol": 0.0, "RPBE": 0.0}}, {"defect": "S in place of Mo, with one Mo vacancy", "searched": {"PET-MAD": {"starts": 330, "forms": 344, "paths": 403}, "r²SCAN": {"forms": 41, "paths": 25, "further_tops_looked_at": 19}}, "forms": [{"form": "A", "S": {"height_A": -1.37, "neighbours_A": {"Mo": [2.4, 2.47, 2.51, 2.51]}, "next_atom_beyond_those_A": 3.19, "Voronoi_volume_A3": 19.6, "from_the_nearest_Mo_site_A": 0.84, "Bader_charge_e": -0.92}, "emptiest_Mo_site_before_it_was_emptied": {"height_A": -1.04, "neighbours_A": {"N": [2.29], "Mo": [2.62, 2.62, 2.7, 2.71, 2.8, 2.94, 2.98, 3.04], "Si": [2.67, 2.74]}, "next_atom_beyond_those_A": 3.2, "Voronoi_volume_A3": 15.0}, "nearest_atom_to_that_site_now_A": 1.95, "S_to_that_A": 1.95, "over_the_lowest_form_eV": {"r²SCAN": 0.0}}, {"form": "B", "S": {"height_A": -1.37, "neighbours_A": {"Mo": [2.38, 2.49, 2.54, 2.62, 2.83, 2.94, 2.96, 2.96], "N": [3.01]}, "next_atom_beyond_those_A": 3.32, "Voronoi_volume_A3": 17.3, "from_the_nearest_Mo_site_A": 0.49, "Bader_charge_e": -0.97}, "emptiest_Mo_site_before_it_was_emptied": {"height_A": -0.81, "neighbours_A": {"N": [2.15, 2.15]}, "next_atom_beyond_those_A": 2.57, "Voronoi_volume_A3": 13.9}, "nearest_atom_to_that_site_now_A": 1.8, "S_to_that_A": 2.75, "host_atoms_well_off_their_sites": 1, "over_the_lowest_form_eV": {"r²SCAN": 0.68}}, {"form": "C", "S": {"height_A": -1.31, "neighbours_A": {"Mo": [2.44, 2.46, 2.48, 2.54, 2.68, 2.68, 2.94, 2.99], "N": [2.98]}, "next_atom_beyond_those_A": 3.3, "Voronoi_volume_A3": 15.8, "from_the_nearest_Mo_site_A": 0.55, "Bader_charge_e": -1.07}, "emptiest_Mo_site_before_it_was_emptied": {"height_A": -0.81, "neighbours_A": {"N": [2.15, 2.15]}, "next_atom_beyond_those_A": 2.57, "Voronoi_volume_A3": 13.9}, "nearest_atom_to_that_site_now_A": 2.29, "S_to_that_A": 3.04, "over_the_lowest_form_eV": {"r²SCAN": 0.98}}, {"form": "D", "S": {"height_A": -1.37, "neighbours_A": {"Mo": [2.4, 2.5, 2.55, 2.58, 2.59, 2.8, 2.9, 2.99], "Si": [2.93], "N": [2.97]}, "next_atom_beyond_those_A": 3.19, "Voronoi_volume_A3": 15.6, "from_the_nearest_Mo_site_A": 0.56, "Bader_charge_e": -1.03}, "emptiest_Mo_site_before_it_was_emptied": {"height_A": -0.77, "neighbours_A": {"N": [2.12]}, "next_atom_beyond_those_A": 2.7, "Voronoi_volume_A3": 15.9}, "nearest_atom_to_that_site_now_A": 2.28, "S_to_that_A": 3.01, "host_atoms_well_off_their_sites": 1, "over_the_lowest_form_eV": {"r²SCAN": 1.33}}, {"form": "E", "S": {"height_A": -1.33, "neighbours_A": {"Mo": [2.36, 2.42, 2.48, 2.53, 2.57]}, "next_atom_beyond_those_A": 3.02, "Voronoi_volume_A3": 17.7, "from_the_nearest_Mo_site_A": 0.63, "Bader_charge_e": -1.0}, "emptiest_Mo_site_before_it_was_emptied": {"height_A": -0.95, "neighbours_A": {"N": [2.4], "Si": [2.65], "Mo": [2.65, 2.69, 2.69, 2.7, 2.73, 2.83]}, "next_atom_beyond_those_A": 3.11, "Voronoi_volume_A3": 15.8}, "nearest_atom_to_that_site_now_A": 2.52, "S_to_that_A": 3.0, "over_the_lowest_form_eV": {"r²SCAN": 1.9}}], "lowest_form_over_the_lowest_state_of_S_here_eV": {"r²SCAN": 1.14, "PBEsol": 1.43, "RPBE": 1.01}, "main_hops": [{"hop": 1, "between_forms": ["D", "C"], "atoms_that_move_A": [["S", 3.04], ["N", 0.86]], "S_at_the_top": {"height_A": -0.85, "neighbours_A": {"Mo": [2.23, 2.3, 2.38], "N": [2.65]}, "next_atom_beyond_those_A": 3.27, "Voronoi_volume_A3": 20.5, "Bader_charge_e": -0.83}, "top_over_its_two_ends_eV": {"r²SCAN": [0.86, 1.2]}, "top_over_the_lowest_form_eV": {"r²SCAN": 2.18}}, {"hop": 2, "between_forms": ["B", "E"], "atoms_that_move_A": [["Mo", 2.88], ["Si", 1.04]], "Mo_at_the_top": {"height_A": -1.41, "neighbours_A": {"Mo": [2.4, 2.62, 2.64, 2.88, 3.0], "Si": [2.44], "S": [2.51]}, "next_atom_beyond_those_A": 3.25, "Voronoi_volume_A3": 17.2, "Bader_charge_e": 0.13}, "top_over_its_two_ends_eV": {"r²SCAN": [1.98, 0.76]}, "top_over_the_lowest_form_eV": {"r²SCAN": 2.66}}, {"hop": 3, "between_forms": ["one that isn't listed", "one that isn't listed"], "atoms_that_move_A": [["Mo", 2.79]], "Mo_at_the_top": {"height_A": -1.07, "neighbours_A": {"Mo": [2.51, 2.55, 2.56]}, "next_atom_beyond_those_A": 2.81, "Voronoi_volume_A3": 20.4, "Bader_charge_e": 0.31}, "top_over_the_lowest_form_eV": {"r²SCAN": 2.68}}], "lowest_route_along_[-111]": {"hops_in_a_repeat": 27, "repeat_A": {"[-111]": 13.64, "[1-12]": 7.72}, "highest_hop": 3, "migration_barrier_eV": {"r²SCAN": 2.68, "PBEsol": 2.61, "RPBE": 2.49}}, "lowest_route_along_[1-12]": {"hops_in_a_repeat": 27, "repeat_A": {"[-111]": 13.64, "[1-12]": 7.72}, "highest_hop": 3, "migration_barrier_eV": {"r²SCAN": 2.68, "PBEsol": 2.61, "RPBE": 2.49}}}, {"defect": "S as an interstitial, or on a site beside an interstitial Mo atom", "searched": {"PET-MAD": {"starts": 323, "forms": 171, "paths": 722}, "r²SCAN": {"forms": 56, "paths": 36, "further_tops_looked_at": 97}}, "forms": [{"form": "A", "S": {"height_A": 0.43, "neighbours_A": {"Mo": [2.3, 2.4, 2.52, 2.63], "Si": [2.71], "N": [2.74, 2.86]}, "next_atom_beyond_those_A": 2.98, "Voronoi_volume_A3": 16.4, "from_the_nearest_Mo_site_A": 2.1, "Bader_charge_e": -0.87}, "host_atoms_well_off_their_sites": 1, "over_the_lowest_form_eV": {"r²SCAN": 0.0}}, {"form": "B", "S": {"height_A": 0.67, "neighbours_A": {"Mo": [2.34, 2.35, 2.38]}, "next_atom_beyond_those_A": 2.86, "Voronoi_volume_A3": 16.6, "from_the_nearest_Mo_site_A": 2.27, "Bader_charge_e": -0.81}, "host_atoms_well_off_their_sites": 2, "over_the_lowest_form_eV": {"r²SCAN": 0.05}}, {"form": "C", "S": {"height_A": 0.69, "neighbours_A": {"Mo": [2.3, 2.33, 2.46], "N": [2.62, 2.88], "Si": [2.89]}, "next_atom_beyond_those_A": 2.91, "Voronoi_volume_A3": 16.5, "from_the_nearest_Mo_site_A": 2.2, "Bader_charge_e": -0.76}, "host_atoms_well_off_their_sites": 1, "over_the_lowest_form_eV": {"r²SCAN": 0.39}}, {"form": "D", "S": {"height_A": -1.16, "neighbours_A": {"Mo": [2.16, 2.24, 2.29, 2.34, 2.52]}, "next_atom_beyond_those_A": 2.87, "Voronoi_volume_A3": 13.7, "from_the_nearest_Mo_site_A": 1.19, "Bader_charge_e": -1.06}, "host_atoms_well_off_their_sites": 2, "over_the_lowest_form_eV": {"r²SCAN": 2.0}}, {"form": "E", "S": {"height_A": -1.7, "neighbours_A": {"Mo": [2.19, 2.29, 2.3, 2.46, 2.49, 2.51]}, "next_atom_beyond_those_A": 3.07, "Voronoi_volume_A3": 12.9, "from_the_nearest_Mo_site_A": 0.76, "Bader_charge_e": -1.15}, "Mo_atom_farthest_off_a_site": {"height_A": 0.49, "neighbours_A": {"N": [2.03, 2.39], "S": [2.19], "Si": [2.45, 2.59]}, "next_atom_beyond_those_A": 2.82, "Voronoi_volume_A3": 14.5, "from_the_nearest_Mo_site_A": 1.59}, "S_to_that_A": 2.19, "host_atoms_well_off_their_sites": 2, "over_the_lowest_form_eV": {"r²SCAN": 2.01}}, {"form": "F", "S": {"height_A": -1.78, "neighbours_A": {"Mo": [2.18, 2.24, 2.31, 2.33, 2.35, 2.66]}, "next_atom_beyond_those_A": 3.13, "Voronoi_volume_A3": 12.9, "from_the_nearest_Mo_site_A": 1.16, "Bader_charge_e": -1.2}, "Mo_atom_farthest_off_a_site": {"height_A": -0.01, "neighbours_A": {"N": [2.02, 2.42], "S": [2.18], "Mo": [2.53, 2.55, 2.67], "Si": [2.7]}, "next_atom_beyond_those_A": 3.08, "Voronoi_volume_A3": 13.8, "from_the_nearest_Mo_site_A": 1.31}, "S_to_that_A": 2.18, "host_atoms_well_off_their_sites": 2, "over_the_lowest_form_eV": {"r²SCAN": 2.61}}], "main_hops": [{"hop": 1, "between_forms": ["one that isn't listed", "one that isn't listed"], "atoms_that_move_A": [["S", 2.89], ["Mo", 1.54]], "S_at_the_top": {"height_A": -0.7, "neighbours_A": {"Mo": [2.23, 2.29, 2.3, 2.41, 2.41]}, "next_atom_beyond_those_A": 2.83, "Voronoi_volume_A3": 15.0, "Bader_charge_e": -1.0}, "top_over_the_lowest_form_eV": {"r²SCAN": 3.22}}, {"hop": 2, "between_forms": ["C", "E"], "atoms_that_move_A": [["S", 2.56], ["Mo", 1.65], ["Si", 0.89]], "S_at_the_top": {"height_A": -0.99, "neighbours_A": {"Mo": [2.14, 2.22, 2.23, 2.32, 2.41]}, "next_atom_beyond_those_A": 2.92, "Voronoi_volume_A3": 13.9, "Bader_charge_e": -1.08}, "top_over_its_two_ends_eV": {"r²SCAN": [2.88, 1.27]}, "top_over_the_lowest_form_eV": {"r²SCAN": 3.28}}, {"hop": 3, "between_forms": ["one that isn't listed", "one that isn't listed"], "atoms_that_move_A": [["Si", 1.1]], "Si_at_the_top": {"height_A": 1.48, "neighbours_A": {"N": [1.68, 1.71, 2.13, 2.15], "S": [2.04]}, "next_atom_beyond_those_A": 2.62, "Voronoi_volume_A3": 8.6, "Bader_charge_e": 3.04}, "top_over_the_lowest_form_eV": {"r²SCAN": 3.28}}, {"hop": 4, "between_forms": ["F", "D"], "atoms_that_move_A": [["S", 1.91], ["Mo", 1.34], ["Mo", 1.28]], "S_at_the_top": {"height_A": -1.5, "neighbours_A": {"Mo": [2.21, 2.23, 2.26, 2.45, 2.51]}, "next_atom_beyond_those_A": 2.9, "Voronoi_volume_A3": 13.9, "Bader_charge_e": -1.11}, "top_over_its_two_ends_eV": {"r²SCAN": [0.67, 1.28]}, "top_over_the_lowest_form_eV": {"r²SCAN": 3.28}}], "lowest_route_along_[-111]": {"hops_in_a_repeat": 23, "repeat_A": {"[-111]": 13.64, "[1-12]": 7.72}, "highest_hop": 4, "migration_barrier_eV": {"r²SCAN": 3.28, "PBEsol": 3.55, "RPBE": 3.05}}, "lowest_route_along_[1-12]": {"hops_in_a_repeat": 10, "repeat_A": {"[-111]": 0.0, "[1-12]": 7.72}, "highest_hop": 2, "migration_barrier_eV": {"r²SCAN": 3.28, "PBEsol": 3.55, "RPBE": 3.0}}}], "no_result": "These searches give no activation energy along the interface, since its energies there include the clean cell's own gain.", "notes_on_the_results": {"doubts": ["For S as an interstitial, or on a site beside an interstitial Mo atom, at the interface: the host can rebuild around it into a structure that is 0.20 eV lower in r²SCAN, at the relaxations' settings. That was set aside, so its forms here are only metastable, and a route through rebuilt ones might have a lower top."]}, "run_times": ["search for forms and paths on the learned potential PET-MAD, 51 runs (127 to 203 atoms): 2 to 3,670 s each on 8 vCPUs (AMD EPYC, AMD EPYC 9755, Intel Xeon).", "search for forms and paths on the learned potential PET-MAD, 6 runs (201 to 203 atoms): 37 to 14,262 s each on 16 vCPUs (AMD EPYC, AMD EPYC 9755).", "force constants on the learned potential PET-MAD, from which DFT's optimiser starts, 47 runs (201 to 203 atoms): 49 to 709 s each on 8 vCPUs (AMD EPYC, AMD EPYC 9755, Intel Xeon).", "r²SCAN relaxations of forms, paths and saddles in the DFT code, 60 runs (201 to 203 atoms): 11 to 491 s each on one H100.", "r²SCAN single point, with a search for lower electronic states, in the DFT code, 22 runs (128 to 203 atoms): 34 to 65 s each on one H100.", "PBEsol stresses of the perfect crystal, for its lattice, in the DFT code (1 atoms): 5 s on 16 vCPUs (AMD EPYC).", "PBEsol single point, with a search for lower electronic states, in the DFT code, 13 runs (128 to 203 atoms): 25 to 39 s each on one H100.", "RPBE stresses of the perfect crystal, for its lattice, in the DFT code (1 atoms): 4 s on 16 vCPUs (AMD EPYC).", "RPBE single point, with a search for lower electronic states, in the DFT code, 13 runs (128 to 203 atoms): 21 to 32 s each on one H100.", "r²SCAN single point, with a search for lower electronic states, in the DFT code (202 atoms): 45 s on one H200.", "PBEsol single point, with a search for lower electronic states, in the DFT code (202 atoms): 24 s on one H200.", "RPBE single point, with a search for lower electronic states, in the DFT code (202 atoms): 27 s on one H200.", "r²SCAN relaxations of forms, paths and saddles in the DFT code, 3 runs (128 to 129 atoms): 750 to 936 s each on 8 vCPUs (AMD EPYC, AMD EPYC 9755).", "r²SCAN single point, with a search for lower electronic states, in the DFT code (128 atoms): 387 s on 16 vCPUs (AMD EPYC).", "PBEsol single point, with a search for lower electronic states, in the DFT code (128 atoms): 217 s on 16 vCPUs (AMD EPYC).", "RPBE single point, with a search for lower electronic states, in the DFT code (128 atoms): 160 s on 16 vCPUs (AMD EPYC)."]}